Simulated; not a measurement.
{"formula": "Cs2BaInBi2", "space_group": "Pmc2_1", "property": "orbital make-up of the electronic states", "method": {"name": "r²SCAN+rVV10, with Löwdin's projections of the states", "program": "our DFT code", "known_error": "In our tests on 61 crystals, our DFT code and VASP agreed within 0.05 eV on a centre and 1 point on a share nine times in ten, but another choice of orbitals often changes a share by 10 to 60% of itself, and typically moves a centre by 0.1 eV, or by 0.3 for an early metal's d and 0.7 for a metal's p."}, "notes": ["Our DFT code projects the states on free atoms' orbitals, made orthogonal by Löwdin's method, and our own script averages over energy, so counts and shares are approximate.", "A shell's centre is the mean energy of the middle 80% of its filled states, over all its element's atoms, and its marks are the means around their 10% and 90% points. Its count includes its share of the bonds, so a formally empty shell has one too.", "Energies are from the Fermi level, and states are counted down to −17 eV. A shell may have gaps between its marks, so its centre is a mean and needn't be a level. Weight in a distant band can pull a mark far out, and the centre too.", "Densities of states are of both spins, and are converged to about 5%, except beside narrow peaks and in dips. Those at the Fermi level are averaged over about 0.1 eV, so beside a steep edge they take in its tail.", "The empty d shell of Cs isn't projected on, though those of Ca, Sr and Ba are. So the other atoms' figures take in part of that weight, and can read up to about a fifth higher than they would beside one of those three.", "The rest of the states lies in shells that aren't named, such as most elements' outer s, or in no orbital, as between the atoms. Most metals' empty p shells aren't projected on, so their neighbours' counts and shares take in part of that weight.", "The empty d shell of Ba is projected on for the shares, and not for the counts.", "The d shell of Ba is wide enough to take in part of the neighbours' states, so its weight at the Fermi level can be too high.", "These states are calculated without spin–orbit coupling, which would split Ba 5p, Bi 6p, Cs 5p and In 5p."], "caution": "The crystal's structure or ground state is in some doubt; see the notes after the results.", "values": {"filled_shells": {"Cs 5p": {"electrons_per_atom": 5.9, "centre_eV": -10.84, "lower_mark_eV": -11.5, "upper_mark_eV": -10.2}, "Ba 5p": {"electrons_per_atom": 6.0, "centre_eV": -14.55, "lower_mark_eV": -14.7, "upper_mark_eV": -14.3}, "In 5s": {"electrons_per_atom": 1.5, "centre_eV": -5.22, "lower_mark_eV": -7.7, "upper_mark_eV": -1.6}, "In 5p": {"electrons_per_atom": 1.9, "centre_eV": null, "lower_mark_eV": null, "upper_mark_eV": -1.1}, "Bi 6s": {"electrons_per_atom": 1.8, "centre_eV": -10.66, "lower_mark_eV": -11.5, "upper_mark_eV": -8.9}, "Bi 6p": {"electrons_per_atom": 4.2, "centre_eV": -1.96, "lower_mark_eV": -4.1, "upper_mark_eV": -1.2}}, "states_at_the_fermi_level_per_eV_per_atom": 0.17, "mean_states_per_eV_per_atom_in_ranges_from_the_fermi_level": {"−1.5 to 0 eV": 0.34, "−0.3 to 0 eV": 0.12, "0 to 0.3 eV": 0.29, "0 to 1.5 eV": 0.6}, "shares_at_the_fermi_level_percent": {"Bi 6p": 35, "In 5s": 19, "In 5p": 16, "Ba 5d": 12, "Bi 6s": 4, "the rest": 14}, "states_at_the_fermi_level_per_eV_per_atom_of_its_element": {"Ba 5d": 0.12, "In 5s": 0.19, "In 5p": 0.16, "Bi 6s": 0.019, "Bi 6p": 0.18}}, "structure": {"cell": {"a": 5.72, "b": 10.401, "c": 8.449}, "sites": [["Cs", "2a", 0, 0.1567, 0], ["Cs", "2b", 0.5, 0.0632, 0.3008], ["Ba", "2a", 0, 0.4727, 0.2931], ["In", "2b", 0.5, 0.321, 0.6413], ["Bi", "2a", 0, 0.2144, 0.5666], ["Bi", "2b", 0.5, 0.3919, 0.0165]], "relaxed_in": "r²SCAN+rVV10", "starting_structure": "a calculated one from the Alexandria database"}, "ground_state": {"method": "r²SCAN+rVV10", "program": "our DFT code", "energy_above_hull_meV_per_atom": 33, "magnetic_order": "none"}, "notes_on_the_results": {"notes": ["Part of In 5p lies far down, among the s bands, which pull its lower mark down to −10.8 eV, and can pull its centre too, which comes out at −3.28 eV, so neither is given as a value.", "Within 1.5 eV of the Fermi level the density of states, per eV and atom and averaged over about 0.1 eV, is highest (1.12) at the upper end of that range. Within 1.5 eV of the Fermi level it is lowest (0.11) at −0.25 eV.", "The remaining notes are on the crystal's structure and ground state.", "The crystal's relaxation moved far from the starting structure.", "Spin–orbit coupling takes the ground state's density of states at the Fermi level from 0.17 to 0.21 per eV per atom."]}, "run_times": {"this_property": ["Our DFT code, r²SCAN+rVV10 single point with density of states, 2 runs (12 atoms, 120 k-points, 672-point k-mesh for the density of states): 82 s to 2.2 min each on 16 vCPUs.", "Of these, the runs added for the analysis of the shells (methods run: r²SCAN+rVV10) used 35 vCPU-minutes.", "Of these, the runs added for the analysis of the Fermi level (methods run: r²SCAN+rVV10) used 22 vCPU-minutes.", "A calculation may also rest on runs that weren't added for it."]}}